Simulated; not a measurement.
{"formula": "LaCu4Ag8", "space_group": "I4/mmm", "property": "plasma frequency and Fermi velocity", "method": {"name": "r²SCAN", "program": "The DFT code and BoltzTraP2 26.3.1", "known_error": "In our tests on 28 metals, its plasma frequencies missed the measured ones by 13% in the median and were mostly too high, most of all in the magnets Fe and FeSn, at 1.7 and 2.6 times the measured."}, "notes": ["BoltzTraP2 interpolated the bands from 1570 irreducible k-points. The sums over the Fermi surface are at 300 K, without spin–orbit coupling. The plasma frequency is Drude's, unscreened. All electrons are taken to have one mean free path λ, which isn't calculated. Correlations that make electrons heavier are left out."], "structure": {"cell": {"a": 9.235, "c": 5.169}, "sites": [["La", "2a", 0, 0, 0], ["Cu", "8f", 0.25, 0.25, 0.25], ["Ag", "8i", 0.3492, 0, 0], ["Ag", "8j", 0.2782, 0.5, 0]], "relaxed_in": "r²SCAN", "starting_structure": "a calculated one from the Alexandria database"}, "values": {"plasma_frequency_eV": 4.38, "rms_fermi_velocity_1e5_m_per_s": 5.9, "resistivity_times_mean_free_path_1e-16_ohm_m2": 16.4, "lowest_plasma_frequency_eV": 3.56, "highest_plasma_frequency_eV": 4.74, "resistivity_times_mean_free_path_along_best_axis_1e-16_ohm_m2": 14.5, "resistivity_times_mean_free_path_along_worst_axis_1e-16_ohm_m2": 22.1}, "ground_state": {"method": "r²SCAN", "program": "dft", "energy_above_hull_meV_per_atom": 39, "magnetic_order": "none"}, "notes_on_the_results": {"notes": ["The plasma frequency is 4.74 eV in the ab plane and 3.56 along c, with a root mean square of 4.38. On their own k-mesh, these sums have 0.36 states per eV and atom at the Fermi level.", "The resistivity times λ is 14.5 × 10⁻¹⁶ Ω m² in the ab plane and 22.1 along c, with a harmonic mean of 16.4."]}, "run_times": {"this_property": ["r²SCAN single point with band energies (13 atoms, 256 k-points, bands at 42 k-points): 28 s on 4 vCPUs (Intel Xeon).", "r²SCAN single point with band energies, 10 runs (13 atoms, 256 k-points): from 17 s (bands at 236 k-points) to 58 s (bands at 692 k-points) on 16 vCPUs, summing to 5.1 min.", "BoltzTraP2, band interpolation and Boltzmann transport, 5 runs (13 atoms, 6 bands): from 8 s (42 irreducible k-points) to 30 s (1,570 irreducible k-points) on 4 vCPUs (AMD EPYC), summing to 68 s.", "Together these used 87 vCPU-minutes."]}}